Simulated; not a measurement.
{"formula": "SrGa2H2", "space_group": "P-3m1", "property": "relaxed structure and formation energy", "method": {"name": "r²SCAN", "program": "dft", "known_error": "On compounds other than oxides and halides in our tests, it missed measured formation enthalpies by 0.06 eV per atom and volumes by 1.6% on average. Its competing phases and elements may have used one too. Put on one zero, their energies agreed within 0.13 meV per atom in nine of ten, but about one magnetic run in fifty ended in another state."}, "notes": ["A learned potential took the relaxation's first steps, and DFT finished it. No distortion of lower symmetry was looked for, except any that an order of spins or orbitals brings, so the crystal may be unstable against one.", "The hull is built from a list of measured and predicted phases of these elements, in the same method. Most of those were relaxed by a learned potential and then loosely by DFT, which in a few left the potential's cell as it was.", "The states at the Fermi level are averaged over about 0.1 eV.", "The formation energy leaves out zero-point energy, which matters with so much hydrogen.", "Our list of phases has no other structure of this formula, so none was compared."], "values": {"formation_energy_eV_per_atom": -0.515, "energy_above_hull_meV_per_atom": 0, "cohesive_energy_eV_per_atom": 2.94, "band_gap_eV": 0.0, "states_at_fermi_level_per_eV_per_atom": 0.03, "unenhanced_sommerfeld_coefficient_mJ_per_K2_per_mol_of_atoms": 0.08, "density_g_per_cm3": 4.86, "volume_Å3_per_atom": 15.65, "magnetic_order": "none", "dimensions_of_bonding": 3, "is_polar": false, "nearest_neighbours_Å": {"Ga–H": 1.67, "Sr–H": 2.58}, "neighbours": {"Sr": "6 H at 2.58 Å and 6 Ga at 3.34 Å", "Ga": "1 H at 1.67 Å, 3 Ga at 2.55 Å and 3 Sr at 3.34 Å", "H": "1 Ga at 1.67 Å and 3 Sr at 2.58 Å"}, "lowest_mixture_of_other_formulas": [{"formula": "SrGa4", "space_group": "I4/mmm", "share_of_atoms": 0.429, "formation_energy_eV_per_atom": -0.479, "structure_is_from": "the Materials Project"}, {"formula": "SrGaH5", "space_group": "Pmn2_1", "share_of_atoms": 0.4, "formation_energy_eV_per_atom": -0.306, "structure_is_by_analogy": true}, {"formula": "SrH2", "space_group": "Pnma", "share_of_atoms": 0.171, "formation_energy_eV_per_atom": -0.661, "structure_is_from": "the Materials Project"}], "energy_above_that_mixture_meV_per_atom": -74}, "measured": ["Measured at an unlisted temperature: a = 4.393 Å and c = 4.699 Å (Journal of the American Chemical Society 128, 817, 2006; COD 4123997). That crystal had deuterium in place of hydrogen. The relaxed volume is 0.3% smaller. In the measured cell, the relaxed fractional coordinates put every atom within 0.01 Å of its measured place.", "Measured: volume 15.71 Å³/atom (diffraction)."], "structure": {"cell": {"a": 4.375, "c": 4.722}, "sites": [["Sr", "1a", 0, 0, 0], ["Ga", "2d", "1/3", "2/3", 0.4636], ["H", "2d", "1/3", "2/3", 0.1089]], "relaxed_in": "r²SCAN", "before_relaxation": {"source": "a measured one, of the deuterated compound, from the Crystallography Open Database", "space_group": "P-3m1", "cell": {"a": 4.393, "c": 4.699}, "sites": [["Sr", "1a", 0, 0, 0], ["Ga", "2d", "1/3", "2/3", 0.4656], ["H", "2d", "1/3", "2/3", 0.1067]]}}, "notes_on_the_results": {"notes": ["The formation energy is relative to fcc Sr (ferromagnetic in r²SCAN, unlike the real metal; the moments lower it by about 8 meV per atom), α-Ga and H₂ molecules.", "The relaxed crystal is itself among the listed phases, one from the Materials Project, and the Materials Project or the COD lists a sample in its space group.", "No moments survive from a start with parallel spins.", "It has no gap, as the valence and conduction bands overlap, by at least 0.39 eV."]}, "run_times": {"relaxation_and_ground_state": ["r²SCAN single point, 4 runs (5 atoms): from 5 s (486 k-points, light settings) to 7 s (1,152 k-points) on 4 vCPUs (AMD EPYC), summing to 24 s.", "r²SCAN relaxation (5 atoms, 486 k-points, 6 steps): 9 s on 4 vCPUs (AMD EPYC).", "r²SCAN single point with band energies, 3 runs (5 atoms, 9×9×9 k-mesh): from 6 s (bands at 26 k-points) to 10 s (bands at 346 k-points) on 4 vCPUs (AMD EPYC), summing to 22 s.", "r²SCAN single point with band energies (5 atoms, 9×9×9 k-mesh, bands at 1,138 k-points): 8 s on 16 vCPUs (AMD EPYC).", "Together these used 5.8 vCPU-minutes."]}}